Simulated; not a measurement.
{"formula": "Ba2CaPdO6", "space_group": "Fm-3m", "property": "relaxed structure and formation energy", "method": {"name": "r²SCAN", "program": "dft", "known_error": "On oxides and halides in our tests, it missed measured formation enthalpies by 0.07 eV per atom and volumes by 1% on average. Its competing phases and elements may have used any of our builds. Put on one zero, their energies agreed within 0.13 meV per atom in nine of ten, but about one magnetic run in fifty ended in another state."}, "notes": ["A learned potential took the relaxation's first steps, and DFT finished it. No distortion of lower symmetry was looked for, except any that an order of spins or orbitals brings, so the crystal may be unstable against one.", "The hull is built from a list of measured and predicted phases of these elements, in the same method. Most of those were relaxed by a learned potential and then loosely by DFT, which in a few left the potential's cell as it was.", "In our tests the cohesive energies of 22 transition metals missed by 0.4 eV per atom on average, and a compound carries its elements' errors in proportion.", "The states at the Fermi level are averaged over about 0.1 eV.", "The formation energy is relative to bcc Ba, fcc Ca, fcc Pd (ferromagnetic in r²SCAN, unlike the real metal; the moments lower that metal by about 10 meV per Pd atom) and O₂ molecules.", "Our list of phases has no other structure of this formula, so none was compared.", "Without a U, r²SCAN can turn an insulating oxide or halide with moments into a metal.", "r²SCAN can give a metal moments that are too large, or that the real one lacks, and can choose the wrong order."], "structure": {"cell": {"a": 8.362}, "sites": [["Ba", "8c", 0.25, 0.25, 0.25], ["Ca", "4a", 0, 0, 0], ["Pd", "4b", 0.5, 0.5, 0.5], ["O", "24e", 0.2674, 0, 0]], "relaxed_in": "r²SCAN", "before_relaxation": {"source": "a calculated one from the Alexandria database", "space_group": "Fm-3m", "cell": {"a": 8.476}, "sites": [["Ba", "8c", 0.25, 0.25, 0.25], ["Ca", "4a", 0, 0, 0], ["Pd", "4b", 0.5, 0.5, 0.5], ["O", "24e", 0.266, 0, 0]]}}, "values": {"formation_energy_eV_per_atom": -2.011, "energy_above_hull_meV_per_atom": 91, "cohesive_energy_eV_per_atom": 4.74, "band_gap_eV": 0.0, "states_at_fermi_level_per_eV_per_atom": 0.74, "unenhanced_sommerfeld_coefficient_mJ_per_K2_per_mol_of_atoms": 1.75, "density_g_per_cm3": 5.87, "volume_Å3_per_atom": 14.62, "magnetic_order": "ferromagnetic", "kind_of_order_is_decided_in_this_method": true, "net_moment_μB_per_formula_unit": 2.0, "dimensions_of_bonding": 3, "is_polar": false, "nearest_neighbours_Å": {"Pd–O": 1.94, "Ca–O": 2.24, "Ba–O": 2.96}, "neighbours": {"Ba": "12 O at 2.96 Å [BaO₁₂ cuboctahedron]", "Ca": "6 O at 2.24 Å [CaO₆ octahedron]", "Pd": "6 O at 1.94 Å [PdO₆ octahedron]", "O": "1 Pd at 1.94 Å, 1 Ca at 2.24 Å and 4 Ba at 2.96 Å"}, "shortest_distances_of_other_pairs_Å": {"Ba–Ca": 3.62, "Ba–Pd": 3.62}, "lowest_mixture_of_other_formulas": [{"formula": "BaPdO3", "space_group": "P6_3cm", "share_of_atoms": 0.385, "formation_energy_eV_per_atom": -1.664, "structure_is_by_analogy": true}, {"formula": "BaO2", "space_group": "I4/mmm", "share_of_atoms": 0.3, "formation_energy_eV_per_atom": -2.087, "structure_is_from": "the Materials Project"}, {"formula": "Ca6PdO8", "space_group": "Fm-3m", "share_of_atoms": 0.231, "formation_energy_eV_per_atom": -2.724, "structure_is_by_analogy": true}, {"formula": "Ba3CaPdO6", "space_group": "R-3c", "share_of_atoms": 0.085, "formation_energy_eV_per_atom": -2.453, "structure_is_by_analogy": true}], "energy_above_that_mixture_meV_per_atom": 91}, "notes_on_the_results": {"notes": ["Through its 12 O, Ba shares faces with 6 Ba, 4 Ca and 4 Pd, and corners with 12 Ba. Through its 6 O, Ca shares faces with 8 Ba, and corners with 6 Pd. Through its 6 O, Pd shares faces with 8 Ba, and corners with 6 Ca."]}, "run_times": {"relaxation_and_ground_state": ["The learned potential PET-MAD, first guess at the structure, which DFT may not use (10 atoms): 20 s on 4 vCPUs (Intel Xeon).", "r²SCAN single point, 11 runs: from 6 s (10 atoms, 6×6×6 k-mesh, light settings) to 18 s (20 atoms, 108 k-points, spin-polarised, light settings) on 4 vCPUs, summing to 1.7 min.", "r²SCAN single point, 4 runs (spin-polarised): from 9 s (20 atoms, 108 k-points, light settings) to 37 s (40 atoms, 169 k-points) on 16 vCPUs, summing to 78 s.", "r²SCAN relaxation, 3 runs (spin-polarised, 5 steps): from 9 s (10 atoms, 7×7×7 k-mesh) to 36 s (40 atoms, 100 k-points) on 16 vCPUs, summing to 64 s.", "r²SCAN single point with band energies (10 atoms, 9×9×9 k-mesh, bands at 68 k-points, spin-polarised): 10 s on 16 vCPUs (AMD EPYC).", "r²SCAN single point with band energies (10 atoms, 9×9×9 k-mesh, bands at 17 k-points, spin-polarised): 15 s on 4 vCPUs (AMD EPYC).", "Together these used 50 vCPU-minutes."]}}